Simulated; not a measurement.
{"material": "amorphous SiO₂/largely crystalline HfO₂ with an oxide layer of 50% Nb and 50% Tl", "family": "dipole layers between amorphous silica and largely crystalline hafnia", "design": {"dopant": "Nb", "codopant": "Tl", "share": 50}, "added_cations_1e14_per_cm2": {"Nb": 3.63, "Tl": 3.63}, "method": "Learned potentials made this structure. NEP89 quenched the two films, and PET-MAD relaxed them, and then, with every mass set to 25 u, melted the middle of the stack at 5000 K, held it at 3200 K for 4.5 ps, cooled it to 1400 K in 9 ps and then to 100 K, and relaxed it. r²SCAN at 500 eV (PAW, Γ point, dipole correction) then relaxed it for up to 12 steps, towards 0.12 eV/Å. Atoms tagged 0 stayed where the potentials put them, and those tagged 2 moved as one body. The undoped stacks' and crystalline oxides' values were calculated beforehand in the DFT code, with the same PAW files. A threshold shift is the vacuum step of a blank, which is the same stack with a layer of HfO₂, less this stack's.", "check_against_measurements": "This method missed its check: for six elements, differences between mean shifts were 0.32 V off, where 0.25 was allowed and predicting no change gives 0.44. That supports a large change's direction, and not its size. The other quantities are unchecked. No measured shift was compared for Nb. No measured shift was compared for Tl.", "limits": "There is no silicon channel, gate metal or fixed charge, and the layer was put at the interface by hand. The potentials have no explicit long-range electrostatics. PET-MAD's energies favour large dipoles more than r²SCAN's do, so it probably exaggerates differences between layers. The slab's free faces can set its gap. The melt's height is fixed by an assumed volume for each oxide, which the added thickness mostly repeats.", "note": "This is one small glass. Its step scatters from glass to glass by 0.6 to 1.2 V, depending on the layer, so only the mean of many is a prediction. A state's shares are as the DFT code divides it among the atoms, and another division would give other shares.", "zero_of_the_shifts": "The blank only adds HfO₂ to HfO₂, which should shift nothing, yet its vacuum step lies 0.26 ± 0.05 V from that of the stack with no layer, for an unknown cause. So the zero of these shifts is unsure by about that much, and those from the blank were mostly more negative than the measured ones.", "threshold_shift_of_all_cells_V": {"mean": -0.577, "standard_error": 0.077, "cells": 125, "mean_from_the_stack_with_no_layer": -0.313}, "r2SCAN": {"vacuum_step_hafnia_less_silica_eV": -2.21, "slab_gap_eV": 2.117, "highest_filled_state_shares": {"O": 0.54, "Si": 0.03, "Hf": 0.0, "Tl": 0.41, "Nb": 0.01}, "lowest_empty_state_shares": {"O": 0.32, "Si": 0.0, "Hf": 0.06, "Tl": 0.0, "Nb": 0.62}, "threshold_shift_V": 0.566, "largest_force_left_eV_per_angstrom": 0.058, "dopants": {"Nb": {"effective_coordination_number": 4.12, "oxygen_bond_angstrom": 1.89, "share_of_its_oxygens_on_Si": 0.12, "share_of_its_oxygens_on_Hf": 0.71}, "Tl": {"effective_coordination_number": 3.62, "oxygen_bond_angstrom": 2.674, "share_of_its_oxygens_on_Si": 0.47, "share_of_its_oxygens_on_Hf": 0.4}}, "Si_O_Si_bridges": 44, "oxygens_on_one_Si": 8, "O_O_bonds": 0}, "structure_from_the_learned_potentials": {"cell_angstrom": [10.5, 10.5, 29.0], "elements": "O Si Si O O Si Si O O Si O O Si O O O O O Si O O O O O O O O O Si O O Si O O O Si Si O O O Si O O O Si O O Si O O Si Si Si O Si O O O O Si O O Si Si Si O Si Si O O O O O O Hf O Hf Hf O O O O Hf Hf O Hf O O O O O O Hf Hf O O Hf Hf O O Hf O O Hf Hf O O O O Hf Hf O O Hf O O Hf O O O O O Hf O O Hf O Hf O Hf O O O O Hf O O O Hf O O O O Hf O O O O O Tl O O Tl Nb O Nb O O O Tl O Nb Nb Tl", "tags": "01110100000101101000111101010101000000001111011110100011100101011101100111221122212122111222121122112212222111121121112212121211122222121122112111111111111111111111", "positions_angstrom": [[0.079, 10.281, 7.437], [5.978, 1.346, 10.832], [9.95, 2.716, 10.085], [0.735, 3.576, 9.564], [1.404, 2.57, 7.233], [7.071, 3.524, 8.865], [5.028, 10.358, 6.801], [2.867, 2.865, 5.123], [10.083, 4.404, 7.456], [9.795, 4.608, 5.845], [2.537, 8.238, 8.205], [6.172, 2.411, 9.657], [1.362, 2.436, 5.611], [10.143, 10.157, 11.703], [3.859, 9.45, 10.581], [9.0, 10.304, 5.277], [9.046, 7.739, 11.618], [5.268, 10.115, 8.38], [1.043, 3.939, 8.033], [8.203, 4.44, 5.494], [8.792, 9.383, 9.456], [5.813, 5.828, 11.481], [2.113, 0.385, 12.421], [0.612, 8.633, 9.966], [4.459, 1.349, 6.497], [0.006, 2.225, 11.59], [0.972, 0.906, 5.221], [5.69, 7.705, 9.596], [0.024, 10.211, 5.799], [0.913, 6.968, 12.468], [4.045, 9.175, 6.268], [3.156, 0.327, 11.097], [6.815, 3.069, 7.277], [0.403, 8.743, 5.278], [2.076, 5.134, 7.638], [9.358, 0.05, 8.489], [3.682, 5.298, 7.86], [0.218, 3.483, 5.084], [10.279, 6.094, 5.395], [7.656, 1.917, 5.158], [5.597, 6.045, 9.946], [4.725, 6.94, 16.434], [10.125, 5.217, 11.546], [1.887, 0.771, 10.149], [0.621, 7.326, 6.018], [4.131, 5.51, 9.39], [4.377, 1.397, 11.302], [5.302, 9.261, 9.774], [6.325, 10.273, 10.574], [2.228, 7.192, 5.807], [9.803, 6.55, 12.469], [4.264, 2.882, 5.969], [7.805, 0.562, 6.023], [8.265, 0.832, 7.568], [0.795, 0.774, 11.417], [6.633, 5.081, 9.043], [8.544, 3.367, 9.613], [6.435, 10.212, 6.018], [4.238, 3.925, 7.226], [5.638, 5.708, 16.897], [4.31, 6.599, 7.106], [1.434, 6.3, 9.856], [3.308, 7.849, 6.816], [1.252, 5.694, 11.373], [1.205, 7.594, 8.896], [9.911, 1.21, 9.465], [7.058, 3.302, 5.706], [9.719, 8.921, 10.736], [5.884, 4.343, 16.107], [5.545, 3.432, 5.089], [0.199, 7.421, 7.602], [6.733, 1.738, 12.215], [7.026, 7.341, 20.015], [8.843, 4.039, 16.321], [4.16, 3.849, 22.39], [0.278, 3.852, 23.864], [5.723, 9.082, 19.755], [0.623, 5.679, 19.721], [5.575, 5.604, 21.907], [3.046, 5.598, 22.102], [2.72, 0.347, 23.913], [2.362, 4.726, 11.917], [6.824, 2.098, 23.49], [5.882, 5.667, 19.906], [8.297, 5.599, 22.102], [6.824, 9.097, 23.49], [7.034, 4.0, 19.675], [6.958, 0.36, 20.151], [4.669, 2.289, 18.278], [7.969, 7.347, 23.914], [5.529, 3.852, 23.862], [5.573, 2.102, 21.905], [0.65, 2.078, 19.845], [1.575, 9.096, 23.492], [1.785, 0.353, 20.24], [7.303, 1.999, 18.198], [1.574, 5.598, 23.493], [4.161, 7.349, 22.391], [6.463, 1.393, 15.259], [2.076, 5.542, 18.25], [1.574, 2.098, 23.49], [0.279, 0.351, 23.864], [4.487, 3.859, 20.296], [9.412, 3.849, 22.39], [9.411, 7.35, 22.39], [0.278, 7.353, 23.866], [0.324, 2.102, 21.907], [9.757, 9.218, 18.274], [7.221, 9.162, 18.268], [4.809, 2.584, 16.179], [3.13, 3.821, 18.572], [3.047, 9.098, 22.102], [4.162, 9.067, 18.396], [5.921, 2.179, 19.818], [7.97, 0.347, 23.913], [9.674, 3.784, 20.179], [8.633, 3.653, 18.369], [9.708, 7.384, 20.2], [2.719, 7.345, 23.915], [3.046, 2.1, 22.101], [3.241, 3.643, 16.561], [8.296, 9.099, 22.102], [0.689, 9.248, 19.86], [2.72, 3.848, 23.916], [9.507, 7.488, 16.522], [9.41, 0.349, 22.389], [7.026, 6.112, 17.7], [3.308, 7.189, 18.027], [1.659, 3.882, 20.047], [4.16, 0.349, 22.389], [5.528, 0.353, 23.863], [0.325, 5.603, 21.908], [8.296, 2.1, 22.1], [5.528, 7.352, 23.866], [8.462, 7.457, 18.527], [0.325, 9.102, 21.906], [1.609, 9.879, 17.958], [1.71, 7.556, 19.534], [6.825, 5.598, 23.492], [5.575, 9.102, 21.907], [4.473, 7.268, 20.159], [2.112, 2.026, 18.399], [7.97, 3.848, 23.915], [8.36, 0.354, 18.737], [3.817, 0.658, 16.643], [0.777, 5.29, 15.508], [9.801, 1.962, 18.277], [9.676, 0.349, 20.288], [5.021, 9.952, 13.503], [3.113, 8.381, 13.999], [4.481, 0.434, 20.073], [9.64, 5.593, 18.283], [9.116, 1.7, 14.768], [9.62, 5.664, 15.732], [0.339, 9.893, 15.282], [0.537, 8.834, 16.649], [2.057, 7.768, 16.505], [4.213, 2.299, 14.223], [9.126, 6.198, 13.906], [4.461, 5.306, 13.194], [4.665, 5.381, 18.266], [3.274, 0.433, 18.35], [5.564, 1.121, 13.663], [1.773, 3.258, 13.913]]}, "structure_after_r2SCAN": {"cell_angstrom": [10.5, 10.5, 29.0], "elements": "O Si Si O O Si Si O O Si O O Si O O O O O Si O O O O O O O O O Si O O Si O O O Si Si O O O Si O O O Si O O Si O O Si Si Si O Si O O O O Si O O Si Si Si O Si Si O O O O O O Hf O Hf Hf O O O O Hf Hf O Hf O O O O O O Hf Hf O O Hf Hf O O Hf O O Hf Hf O O O O Hf Hf O O Hf O O Hf O O O O O Hf O O Hf O Hf O Hf O O O O Hf O O O Hf O O O O Hf O O O O O Tl O O Tl Nb O Nb O O O Tl O Nb Nb Tl", "tags": "01110100000101101000111101010101000000001111011110100011100101011101100111221122212122111222121122112212222111121121112212121211122222121122112111111111111111111111", "positions_angstrom": [[0.079, 10.281, 7.437], [5.947, 1.412, 10.87], [9.929, 2.73, 10.059], [0.72, 3.595, 9.567], [1.404, 2.57, 7.233], [7.055, 3.547, 8.856], [5.028, 10.358, 6.801], [2.867, 2.865, 5.123], [10.083, 4.404, 7.456], [9.795, 4.608, 5.845], [2.537, 8.238, 8.205], [6.152, 2.449, 9.67], [1.362, 2.436, 5.611], [10.139, 10.203, 11.696], [3.834, 9.538, 10.611], [9.0, 10.304, 5.277], [8.957, 7.834, 11.522], [5.268, 10.115, 8.38], [1.043, 3.939, 8.033], [8.203, 4.44, 5.494], [8.743, 9.419, 9.447], [5.86, 5.762, 11.449], [2.089, 0.485, 12.446], [0.59, 8.715, 9.92], [4.459, 1.349, 6.497], [-0.057, 2.278, 11.589], [0.972, 0.906, 5.221], [5.641, 7.741, 9.662], [0.024, 10.211, 5.799], [0.827, 7.154, 12.421], [4.045, 9.175, 6.268], [3.119, 0.415, 11.115], [6.815, 3.069, 7.277], [0.403, 8.743, 5.278], [2.076, 5.134, 7.638], [9.358, 0.05, 8.489], [3.682, 5.298, 7.86], [0.218, 3.483, 5.084], [10.279, 6.094, 5.395], [7.656, 1.917, 5.158], [5.599, 6.056, 9.932], [4.514, 7.838, 16.266], [10.049, 5.329, 11.644], [1.854, 0.85, 10.168], [0.621, 7.326, 6.018], [4.123, 5.524, 9.394], [4.339, 1.489, 11.329], [5.277, 9.312, 9.8], [6.282, 10.337, 10.619], [2.228, 7.192, 5.807], [9.723, 6.735, 12.447], [4.264, 2.882, 5.969], [7.805, 0.562, 6.023], [8.265, 0.832, 7.568], [0.77, 0.846, 11.449], [6.621, 5.11, 8.997], [8.525, 3.394, 9.616], [6.435, 10.212, 6.018], [4.238, 3.925, 7.226], [5.459, 6.626, 16.746], [4.31, 6.599, 7.106], [1.367, 6.35, 9.874], [3.308, 7.849, 6.816], [1.168, 5.821, 11.413], [1.186, 7.634, 8.891], [9.904, 1.227, 9.452], [7.058, 3.302, 5.706], [9.705, 8.997, 10.702], [5.714, 5.244, 15.982], [5.545, 3.432, 5.089], [0.199, 7.421, 7.602], [6.658, 1.879, 12.258], [6.837, 8.271, 19.86], [8.685, 4.846, 16.282], [3.97, 4.795, 22.256], [0.088, 4.798, 23.73], [5.539, 10.018, 19.617], [0.444, 6.62, 19.587], [5.385, 6.55, 21.773], [2.855, 6.545, 21.968], [2.53, 1.294, 23.779], [2.274, 4.879, 12.004], [6.633, 3.044, 23.356], [5.68, 6.61, 19.776], [8.107, 6.546, 21.968], [6.634, 10.044, 23.357], [6.832, 4.952, 19.564], [6.756, 1.286, 20.018], [4.496, 3.224, 18.129], [7.779, 8.294, 23.78], [5.338, 4.798, 23.728], [5.382, 3.048, 21.771], [0.475, 3.018, 19.721], [1.384, 10.043, 23.358], [1.584, 1.291, 20.121], [7.108, 2.937, 18.103], [1.384, 6.544, 23.359], [3.971, 8.296, 22.258], [6.258, 2.162, 15.235], [1.913, 6.493, 18.127], [1.384, 3.044, 23.356], [0.088, 1.298, 23.73], [4.285, 4.797, 20.156], [9.221, 4.795, 22.256], [9.22, 8.297, 22.257], [0.088, 8.3, 23.732], [0.133, 3.049, 21.773], [9.554, 10.154, 18.12], [7.023, 10.096, 18.133], [4.664, 3.472, 16.023], [2.949, 4.752, 18.407], [2.856, 10.044, 21.968], [3.986, 10.0, 18.264], [5.719, 3.12, 19.683], [7.78, 1.294, 23.779], [9.493, 4.746, 20.073], [8.438, 4.555, 18.282], [9.512, 8.321, 20.052], [2.529, 8.292, 23.781], [2.856, 3.047, 21.967], [3.079, 4.532, 16.401], [8.106, 10.046, 21.968], [0.488, 10.191, 19.716], [2.53, 4.794, 23.782], [9.364, 8.38, 16.367], [9.22, 1.296, 22.255], [6.848, 7.067, 17.518], [3.112, 8.137, 17.862], [1.471, 4.827, 19.898], [3.969, 1.296, 22.256], [5.338, 1.299, 23.729], [0.135, 6.55, 21.774], [8.106, 3.046, 21.966], [5.337, 8.298, 23.732], [8.271, 8.401, 18.364], [0.134, 10.048, 21.772], [1.41, 10.826, 17.831], [1.516, 8.501, 19.402], [6.635, 6.544, 23.358], [5.385, 10.048, 21.774], [4.281, 8.206, 20.034], [1.93, 2.968, 18.275], [7.78, 4.794, 23.781], [8.164, 1.286, 18.606], [3.607, 1.593, 16.516], [0.675, 6.084, 15.569], [9.615, 2.884, 18.196], [9.473, 1.264, 20.161], [4.758, 10.514, 13.85], [3.055, 8.648, 13.97], [4.276, 1.382, 19.936], [9.471, 6.512, 18.133], [8.751, 2.786, 14.229], [9.518, 6.458, 15.759], [0.04, 10.882, 15.165], [0.313, 9.795, 16.484], [1.872, 8.745, 16.358], [4.071, 3.027, 14.088], [9.008, 6.605, 13.886], [4.345, 5.795, 13.112], [4.498, 6.314, 18.117], [3.069, 1.363, 18.211], [5.339, 1.657, 13.702], [1.576, 3.729, 14.114]]}, "run_times": ["melt and quench of 2 cells with the learned potential PET-MAD, 64 runs (164 atoms): 2,164 to 11,485 s each on 4 vCPUs (AMD EPYC, Intel Xeon).", "r²SCAN relaxation, 126 runs (164 atoms): 118 to 1,470 s each on 16 vCPUs (AMD EPYC, Intel Xeon).", "HSE06 single point, 4 runs (164 atoms): 446 to 1,003 s each on 16 vCPUs (AMD EPYC, Intel Xeon)."]}